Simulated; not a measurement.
{"formula": "K3Ca2PuO6", "space_group": "C2/m", "property": "magnetic ground state among collinear orders", "method": {"name": "r²SCAN", "program": "dft", "known_error": "On compounds of Ce, Yb and the actinides in our tests, it told rightly whether a magnet has a net moment or is an antiferromagnet in 29 of 41, and gave moments to 30 of 43 that have no magnetic order."}, "notes": ["The moments are spins alone, and a site's is that within a sphere whose radius is about 0.4 of its atom's shortest bond.", "The values with spin–orbit coupling rest on a further run, with no atom moved and the spins started along c. All the others leave it out. A small change in an actinide's spin doesn't show that the coupling matters little.", "A partly filled 5f shell has several states in r²SCAN, and a calculation can end in one that is up to 0.1 eV per atom above the lowest, with another gap and another ranking of the magnetic orders.", "The moments on plutonium are the spins alone, without the orbital moment, which opposes the spin and is usually as large or larger. The real moments on plutonium, and their order, may be quite different, or they may vanish.", "The fillings of the 5f orbitals in these states weren't compared, so some of the difference between them may not be a coupling of the spins.", "r²SCAN puts the filled 5f levels of plutonium too high and the empty ones too low, so the real gap may be much wider than r²SCAN's, as it was by 1.5 to 2 eV in our tests of three dioxides."], "caution": "Some of these results are doubtful; see the notes after them.", "structure": {"cell": {"a": 5.999, "b": 10.383, "c": 6.472, "beta": 108}, "sites": [["K", "2a", 0, 0, 0], ["K", "4g", 0, 0.3277, 0], ["Ca", "4h", 0, 0.1665, 0.5], ["Pu", "2d", 0, 0.5, 0.5], ["O", "4i", 0.259, 0, 0.6895], ["O", "8j", 0.2158, 0.3473, 0.689]], "relaxed_in": "r²SCAN", "starting_structure": "a calculated one from the Alexandria database"}, "values": {"magnetic_order": "antiferromagnetic", "kind_of_order_is_decided_in_this_method": true, "net_moment_μB_per_formula_unit": 0.0, "site_moments_μB": {"Pu": [2.78, -2.78]}, "with_spin_orbit": {"sizes_of_spin_moments_μB": {"Pu": 2.59}}, "without_it_on_the_same_k_points": {"sizes_of_spin_moments_μB": {"Pu": 2.78}}, "list_of_orders": [{"order": "the ground state's order (spins opposed in 2/3 of the Pu–Pu pairs at 5.99 Å, none at 6.47 Å and all at 7.34 Å)", "energy_meV_per_magnetic_atom": -84}, {"order": "spins opposed in 2/3 of the Pu–Pu pairs at 5.99 Å, all at 6.47 Å and none at 7.34 Å", "energy_meV_per_magnetic_atom": -84}, {"order": "parallel spins", "energy_meV_per_magnetic_atom": 0}, {"order": "spins opposed in none of the Pu–Pu pairs at 5.99 Å, all at 6.47 Å and all at 7.34 Å", "energy_meV_per_magnetic_atom": 0.1}]}, "ground_state": {"method": "r²SCAN", "program": "dft", "energy_above_hull_meV_per_atom": 0}, "notes_on_the_results": {"notes": ["By their coarse meshes of k-points, the list's energies can be several meV off.", "Spins are opposed in 2/3 of the Pu–Pu pairs at 6.00 Å and in none at 6.47 Å. The spins form alternating (110) layers, 5.0 Å apart.", "This is the lowest state found from seven collinear starts. The list's distances and energies, per Pu, are from rougher runs with fewer k-points, on the structure relaxed from parallel spins. With the two compared states relaxed and with the full k-points, this state lies 85 meV per Pu below parallel spins. The list leaves out further states, from +0.1 up."]}}